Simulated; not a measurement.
{"formula": "Al2Si2O7", "space_group": "C2/m", "property": "self-trapping of a carrier as a small polaron", "of": {"carrier": "hole"}, "method": {"name": "r²SCAN supercell at one k-point, searched from several distortions in PBEsol, with the carrier's self-interaction avoided by taking its energy from an orbital of the distorted, neutral cell and its forces from a run with a twentieth of it, and corrected for the cell's size", "program": "VASP 6.6.1, with our DFT code for the permittivities, and pydefect 0.10.1 for the correction", "known_error": "In 34 cases in oxides and halides, of which only three were free holes, it agreed with measurement on whether a carrier traps itself."}, "notes": ["The remaining notes are on the crystal's structure and ground state.", "The gap in r²SCAN is typically 20 to 30% too narrow, by our tests."], "values": {"trapping_energy_eV": null}, "structure": {"cell": {"a": 6.014, "b": 7.963, "c": 4.63, "beta": 104.07}, "sites": [["Al", "4g", 0, 0.3137, 0], ["Si", "4i", 0.233, 0, 0.4004], ["O", "2c", 0, 0, 0.5], ["O", "4i", 0.413, 0, 0.7333], ["O", "8j", 0.2307, 0.1702, 0.2038]], "relaxed_in": "r²SCAN", "starting_structure": "a calculated one from the Open Quantum Materials Database"}, "ground_state": {"method": "r²SCAN", "program": "our DFT code", "energy_above_hull_meV_per_atom": 81, "magnetic_order": "none"}, "notes_on_the_results": {"notes": ["The supercell has 88 atoms, and its images lie 9.7 Å apart. In that cell, at one mean-value k-point, away from Γ, VASP relaxed five starting distortions with PBEsol, and then with r²SCAN the lowest that stayed localised. In r²SCAN, at that k-point, the undistorted cell's highest filled orbital is 100% on O, counting only what lies within spheres about the atoms. The hole's level is the energy of the highest filled orbital of the distorted, neutral cell.", "Self-trapping energy: not settled, since the hole's distortion sets off an instability of the crystal, which in PBEsol lowers the supercell's energy by 0.19 eV even without the hole.", "In the lowest state whose relaxation finished in r²SCAN, in which the whole supercell has rearranged, the hole gains 2.31 eV over a free one at the valence-band top, and its level lies 4.12 eV above that edge. That energy includes anything that the crystal would gain by the same distortion without the hole. These numbers, and the structure below, are only for information and may be wrong.", "66% of its orbital is on one O, with 25% on another O nearby. The first O's bond to Si, of 1.63 Å, lengthens by 0.03 Å, and its 2 bonds to Al, of 1.87 to 2.07 Å, lengthen by between 0.00 and 1.19 Å. The O moves 0.78 Å relative to those neighbours. Three other bonds of 2.36 Å, each between one O and one Si, shorten by between 0.38 and 0.52 Å.", "These energies already include pydefect's correction for the cell's small size, mostly for the ions' polarisation beyond it. It lowers the hole's energy by 0.56 eV and deepens its level by 1.09 eV, but those parts depend on the supercell. The correction uses a high-frequency permittivity of 2.8 to 3.0 by axis, and a static permittivity of 7.7 to 18.7 by axis. The distortion reaches right across the cell, whose far atoms move by 0.27 Å, so a larger cell might change the energy by more than usual.", "The remaining notes are on the crystal's structure and ground state.", "Another structure of this formula, one from the Materials Project in space group C2/c, lies 73 meV per atom below the crystal."]}, "run_times": {"this_property": ["Our DFT code, r²SCAN single point (11 atoms, 80 k-points): 5 s on 4 vCPUs (AMD EPYC).", "Our DFT code, r²SCAN DFPT Γ-point phonons, permittivity and Born charges with their ground state (11 atoms, 80 k-points, further k-points of its own for the field's response): 12 s on 16 vCPUs (AMD EPYC).", "pydefect, finite-size charge corrections, 7 runs: 3 to 8 s each on 4 vCPUs (AMD EPYC), summing to 35 s."]}}